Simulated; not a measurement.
{"formula": "Ba2Ag3Ge", "space_group": "Pmm2", "property": "Bader charges", "method": {"name": "r²SCAN, with Bader's analysis of the density", "program": "our DFT code", "known_error": "In our tests on over 100 crystals, our DFT code's and VASP's mean charges of an element differed by 0.01 e in the median, and by about 0.3 e at most, in perchlorates, where our DFT code's match a calculation with all the electrons."}, "notes": ["Sites are numbered by element in the order of the structure's list, and are given only where an element's atoms differ by 0.05 e or more.", "A Bader charge is not an oxidation state: in a salt it's usually smaller, and in an alloy it also counts how the atoms share the space.", "Our own script averages the atoms' charges, and gives any maximum of the density on a bond between two like atoms of a non-metal or metalloid to those atoms.", "Electrons between the atoms, as in an electride, count as an atom's unless the density has a maximum there."], "values": {"mean_charges_e": {"Ba": 1.28, "Ag": -0.58, "Ge": -0.83}, "charges_of_unlike_sites_e": {"Ag1": -0.55, "Ag2": -0.61, "Ag3": -0.58}, "mean_basin_volumes_Å3": {"Ba": 29.2, "Ag": 29.7, "Ge": 29.9}}, "structure": {"cell": {"a": 4.643, "b": 4.729, "c": 8.072}, "sites": [["Ba", "1a", 0, 0, 0], ["Ba", "1b", 0, 0.5, 0.4852], ["Ag", "1c", 0.5, 0, 0.3088], ["Ag", "1c", 0.5, 0, 0.6578], ["Ag", "1d", 0.5, 0.5, 0.8443], ["Ge", "1d", 0.5, 0.5, 0.1741]], "relaxed_in": "r²SCAN", "starting_structure": "a calculated one from the Alexandria database"}, "ground_state": {"method": "r²SCAN", "program": "our DFT code", "energy_above_hull_meV_per_atom": 55, "magnetic_order": "none"}, "repeats": [{"of": "Bader's analysis", "report": ["The program critic2 divided VASP's r²SCAN density of our DFT code's structure among the atoms by Bader's method.", "Bader charges, in e, as each element's mean: Ba +1.28, Ag −0.58 and Ge −0.82."]}], "run_times": {"this_property": ["Our DFT code, r²SCAN single point with Bader charges (6 atoms, 486 k-points): 43 s on 4 vCPUs (Intel Xeon)."]}}